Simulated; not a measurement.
{"formula": "ScPd3Sn2", "space_group": "Cmmm", "property": "optical response and colour of a metal", "method": {"name": "r²SCAN", "program": "dft", "known_error": "In our tests on 21 metals, its reflectance near 633 nm missed the measured one by 4 percentage points in the median, but by 19 to 28 in copper, TiN and AuAl₂, and in an earlier test by 38 in VN."}, "notes": ["The spectrum is that of independent particles, without local fields or spin–orbit coupling. The free electrons' damping isn't calculated, but taken as 0.1 eV. The transitions between bands are smeared by 0.1 eV, and their lifetimes, which would smooth peaks and dips, are left out.", "A reflectance is a flat surface's at normal incidence, and the colour is that of its mirror reflection in daylight. They and ε are means over polarisations. The film is free-standing and has that mean ε, and the sunlight is AM1.5G. The sphere is far smaller than the wavelength, and a value for a range is a mean over photon energy.", "The lowest plasmon is taken as the first energy at which ε₁ rises through zero with an ε₂ under 2, or under 5 if that zero is sharp. The strongest peak of energy loss can lie far higher. Over 8 eV ε₁ often grazes zero, so the plasmon can be many eV wide, and another zero could have counted. Its energy hasn't been tested against measurement."], "values": {"unscreened_plasma_energy_of_free_electrons_eV": 4.33, "least_unscreened_plasma_energy_over_polarisations_eV": 3.36, "polarisation_of_plasmon_and_onset": "along a", "lowest_plasmon_eV": 12.82, "interband_onset_eV": null, "reflectance_percent": {"450 nm": 46, "550 nm": 52, "633 nm": 56, "650 nm": 57}, "permittivity_at_633_nm": {"ε1": -3.4, "ε2": 15}, "interband_ε2": {"0.5 eV": 78, "0.75 eV": 56, "1 eV": 37, "1.25 eV": 29, "1.5 eV": 23, "2 eV": 15, "3 eV": 11, "5 eV": 11}, "plasmonic_quality_−ε1/ε2_at_633_nm": 0.23, "colour_CIELAB": {"L*": 77, "a*": 1, "b*": 6, "C*": 6}, "sunlight_absorbed_by_an_opaque_piece_percent": 38, "daylight_through_a_10_nm_film_percent": 30, "width_of_hyperbolic_range_eV": 0.0, "absorption_of_a_small_sphere_in_water_um2_per_um3": {"400 to 700 nm": 19, "700 to 1350 nm": 4.5}, "mean_interband_ε2_from_800_to_2500_nm": 42}, "structure": {"cell": {"a": 4.748, "b": 14.157, "c": 6.456}, "sites": [["Sc", "4i", 0, 0.1625, 0], ["Pd", "4k", 0, 0, 0.2396], ["Pd", "8n", 0, 0.3273, 0.2322], ["Sn", "2b", 0.5, 0, 0], ["Sn", "2c", 0.5, 0, 0.5], ["Sn", "4j", 0, 0.1682, 0.5]], "relaxed_in": "r²SCAN", "starting_structure": "a calculated one from the Alexandria database"}, "ground_state": {"method": "r²SCAN", "program": "dft", "energy_above_hull_meV_per_atom": 124, "magnetic_order": "none"}, "notes_on_the_results": {"notes": ["The free electrons' plasma energy is 4.33 eV (4.9 along a, 4.6 along b and 3.4 along c). The plasmon is given for light polarised along a, where the crystal conducts best. That polarisation's ε₁ first rises through zero at 2.30 eV, but with an ε₂ of 11 that is too damped to count as a plasmon. The lowest zero that is sharp, or has little loss, is the plasmon at 12.82 eV.", "For light polarised along a, the ε₂ of the transitions between bands is already over 1 at 0.3 eV, the lowest energy that is looked at, so no onset is given. A clear window, in which it stays under 1 just above the plasmon, is looked for only where the plasmon lies under 5 eV.", "At 633 nm, by axis, ε is −4.7 + 10i along a, −6.8 + 14i along b and 1.2 + 21i along c. Depending on the polarisation, it reflects 54% along a, 60% along b and 54% along c, a contrast of 6 points.", "The absorption of a small sphere of it in water has no strong, clear peak between 0.5 and 5 eV, but rises to 46 μm² per μm³ by 5 eV. The sphere's plasmon needs ε₁ near −3.5 and a small ε₂.", "From 0.68 eV to 1.58 eV, ε₁ is negative for one polarisation and positive for another, and that is the widest of several such stretches. But to count as hyperbolic it has to be larger in size than ε₂ in both, and no such range is 0.05 eV wide. Within that stretch it comes nearest at 0.88 eV, where ε is −57 + 44i along a, −32 + 59i along b and 7.0 + 37i along c."]}, "run_times": {"this_property": ["r²SCAN single point with independent-particle optics (12 atoms, 270 k-points, 135-point k-mesh for the optics, 198 bands, k·p interpolation between the k-points): 1.8 min on 4 vCPUs (AMD EPYC)."]}}